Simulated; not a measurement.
{"formula": "K4Zn3SnF12", "space_group": "Im-3m", "property": "effective masses", "method": {"name": "r²SCAN without spin–orbit coupling or phonons, as the bare bands' conductivity masses, averaged over each edge's carriers at 300 K", "program": "The DFT code and BoltzTraP2 26.3.1", "known_error": "In our tests against HSE06 with spin–orbit coupling, r²SCAN's mean masses were 8% off for the electrons of 12 semiconductors and 13% off for the holes of nine, which were mostly too light."}, "notes": ["The distance to the next band is the least at one k-point, among the states within 0.1 eV of the edge.", "Spin–orbit coupling on its heavy atoms can change the masses markedly.", "The calculated cell is nearly 4 copies of a smaller one. That folds the bands, so the next band can be the same one, brought from another wavevector.", "The remaining notes are on the crystal's structure and ground state.", "The gap of a halide in r²SCAN is typically 25 to 35% too narrow, by our tests."], "values": {"electron_mass_mₑ": 1.2, "electron_density_of_states_mass_mₑ": 3.7, "effective_density_of_conduction_states_at_300_K_per_cm3": 1.8e+20, "distance_to_the_next_conduction_band_eV": 0.71, "hole_mass_mₑ": 1.1, "hole_density_of_states_mass_mₑ": 1.1, "effective_density_of_valence_states_at_300_K_per_cm3": 2.9e+19, "distance_to_the_next_valence_band_eV": 2.22}, "structure": {"cell": {"a": 8.412}, "sites": [["K", "8c", 0.25, 0.25, 0.25], ["Zn", "6b", 0, 0.5, 0.5], ["Sn", "2a", 0, 0, 0], ["F", "12d", 0.25, 0, 0.5], ["F", "12e", 0.27, 0, 0]], "relaxed_in": "r²SCAN", "starting_structure": "a calculated one from the Alexandria database"}, "ground_state": {"method": "r²SCAN", "program": "dft", "energy_above_hull_meV_per_atom": 77, "magnetic_order": "none"}, "run_times": {"this_property": ["r²SCAN single point with band energies, 2 runs (20 atoms, 32 k-points): 15 s (bands at 16 k-points) and 17 s (bands at 10 k-points) on 4 vCPUs (Intel Xeon).", "r²SCAN single point with band energies, 4 runs (20 atoms, 32 k-points): from 10 s (bands at 96 k-points) to 57 s (bands at 320 k-points) on 16 vCPUs (Intel Xeon), summing to 2.2 min.", "BoltzTraP2, band interpolation and Boltzmann transport (20 atoms, 4 bands, 306 irreducible k-points): 6 s on 4 vCPUs (AMD EPYC).", "Together these used 37 vCPU-minutes."]}}